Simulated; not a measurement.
{"title": "On fluorinated rutile SnO₂(110), with 9.3 F per nm², Si(CH₃)₄ hands one CH₃ to one Sn atom, and leaves with one of the surface's halogen atoms", "sort": "barrier of a ligand exchange", "process": "A model of a step in thermal atomic layer etching. Materials and reagents are varied systematically, so this pair needn't be a known or workable etch.", "equation": "F* + Si(CH₃)₄ → CH₃* + SiF(CH₃)₃", "notation": "A star marks what is bound to the surface. Each gas is the one written molecule, though some would condense or form dimers, as those of Al and Ga do strongly.", "surface": "fluorinated rutile SnO₂(110), with 9.3 F per nm². The reacting atom is one of the top Sn atoms, chosen for its bonds to F. It starts with 5 O and 1 F as neighbours, of which 1 F is terminal. Only paths that hand the ligand to that atom were searched.", "series": [{"series": "On fluorides and fluorinated surfaces, Si(CH₃)₄ hands one CH₃ to a metal atom, and leaves with one of the surface's halogen atoms", "what_changes": "the surface", "here": "fluorinated rutile SnO₂(110), with 9.3 F per nm²"}, {"series": "On fluorinated rutile SnO₂(110), with 9.3 F per nm², a reagent hands one CH₃ to one Sn atom, and leaves with one of the surface's halogen atoms", "what_changes": "the reagent", "here": "Si(CH₃)₄"}, {"series": "On fluorinated rutile SnO₂(110), with 9.3 F per nm², Si(CH₃)₃L hands one L to one Sn atom, and leaves with one of the surface's halogen atoms", "what_changes": "the ligand L", "here": "CH₃"}, {"series": "On fluorinated rutile SnO₂(110), with 9.3 F per nm², SiL₄ hands one L to one Sn atom, and leaves with one of the surface's halogen atoms", "what_changes": "the ligand L", "here": "CH₃"}], "method": {"slab": "The slab was cut from the bulk crystal, with 4 trilayers, of which the lowest 2 are held. Some of the top layer's O were each exchanged for two F, at places that were sought with the learned potential PET-MAD and ranked in r²SCAN+rVV10. Its back has the same ending, which is held too. For this record DFT relaxed all but the 78 held atoms of the slab's 156 (Sn₄₈O₈₄F₂₄), in a periodic cell of 11.71 by 11.71 Å at 70° (1.29 nm²) that is 32.5 Å high.", "dft": "Plane-wave PAW DFT, with a cutoff of 570 eV (around which the plane waves fade out), the Γ point alone, Gaussian smearing of 0.02 eV and a dipole correction. Each gas is one molecule in a box, at the same cutoff. Structures were converged on r²SCAN+rVV10's own forces, to 0.03 eV/Å unless a doubt says otherwise, by our optimiser, in which a learned potential only chooses the next point. Each energy is then a single point with a search for lower electronic states, magnetic ones included. The values in HSE06-D3(BJ), rev-vdW-DF2 and RPBE are such single points on r²SCAN+rVV10's structures, and not those methods' own minima or saddles. RPBE has no dispersion term, so can put a state that dispersion binds, as it does a large adsorbed molecule, far too high.", "search": "Paths were searched with the potential PET-MAD (PET-MAD-S 1.6, learned from r²SCAN without spin), with D3(BJ) added. From 60 choices of reacting atoms it relaxed 205 poses with the bonds half made, tried to climb from 40 of them to saddles, and drove the bonds from 20 other starts, and found 22 paths, repeats included. The choices were of these sorts: Si goes to a terminal F of the same Sn atom; Si goes to a terminal F that isn't bonded to that Sn atom; Si goes to a bridging F that isn't bonded to that Sn atom. 2 of the lowest paths were then tried in DFT. The record gives one that runs downhill from the gas if there is one, and otherwise the lowest, preferring those without side reactions. Each saddle has a negative curvature in DFT, and was followed down on both sides. A lower path, or another reaction altogether, may exist. Any barrier between the gas and the path's start wasn't searched for in DFT. Where a path's products lie above its saddle, it was ranked mostly by their energy in the potential. The potential also searched for deeper bound states, from about 30 starts in which the ligand had already passed. In r²SCAN+rVV10, none had a rise to the products over 0.1 eV above the path's largest.", "zero_point_terms": "They are harmonic, from the vibrations of 20 atoms at and around the reacting bonds, with all the others held. None is given for a value whose free molecule isn't wholly among those atoms.", "warnings": "The optimiser's points go through the program's interface for dynamics, which can warn of a trajectory's energy whenever the search jumps to an unrelated structure. A real change of electronic state at a given structure shows against its single point, and is then listed as a doubt."}, "known_errors": ["This sort missed our check against the temperatures at which chlorosilanes begin to exchange Cl for F on fluoride powders, which tests only an order. Over 14 cases, the path's highest point over the free reagent in r²SCAN+rVV10 put 16 of 22 like pairs (73%) in the measured order, where the mark was 75% and chance gives 50%. No other reagent or sort of surface was tested. Si(CH₃)₄, which doesn't react, lay above SiCl₄ on 5 of the 5 fluorides that have both values, where the mark was 5 of 6. No single step's measured barrier was found.", "A search with twice the effort and another seed led DFT to a highest saddle or a product over 0.1 eV lower in 8 of 28 repeated cases (by up to 1.19 eV), and to another sort of outcome in 3. On bare oxides alone, it found a lower one in 4 of 7. A finer k-mesh changed 14 cases' energies by 0.003 eV on average (0.4% of their mean size), and by at most 0.01.", "Molecules and crystals passed our check of the changes between like cases, against measured or tabulated enthalpies, which include the vibrations that these energies lack. r²SCAN+rVV10's mean errors, with their shares of the enthalpies' mean size, were 0.17 eV (5%) for 19 sublimations of halides, 0.10 eV (9%) for 13 gaseous dimers and adducts, 0.31 eV (33%) for 9 gas reactions that each exchange two to four F for Cl (half of it from InF₃ alone) and 0.33 eV (35%) for 4 reactions that form gaseous acetylacetonates. In the first two groups its values mostly lie above the enthalpies. On r²SCAN+rVV10's structures the four shares were 4, 8, 50 and 52% in HSE06-D3(BJ); 11, 10, 39 and 46% in rev-vdW-DF2; 43, 42, 41 and 53% in RPBE; 4, 5, 35 and 24% in ωB97M-V.", "Energies are electronic ones, extrapolated to no smearing, with no zero-point, thermal or entropy terms and no spin–orbit coupling. They hold for this slab and coverage, and the slab's size wasn't varied for this case."], "doubts": ["Binding on this face changes with the number of layers. On the bare slab, split water is bound about 0.1 eV (6%) more weakly than with five or six.", "Some of these results are doubtful; see the notes after them."], "reacting_bonds": {"site_and_mechanism": "Si goes to a terminal F that isn't bonded to that Sn atom", "bonds_to_form": ["C162–Sn139", "Si157–F156"], "bonds_to_break": ["Si157–C162"], "bonds_free_to_break_or_stay": ["F156–Sn144"]}, "outcome": "One saddle was found on the path. The step's largest rise is from the path's end to the products apart.", "values": [{"quantity": "barrier", "definition": "The energy of the saddle less that of the adsorbed complex. The path itself starts 0.58 eV above the latter, and no barrier between those two was calculated.", "eV": {"r²SCAN+rVV10": 1.25, "HSE06-D3(BJ)": 1.22, "rev-vdW-DF2": 1.27, "RPBE": 1.78}, "agreement": "The slab's 3 methods with dispersion span 0.05 eV, or 4% of r²SCAN+rVV10's value.", "zero_point_term_to_add_eV": {"r²SCAN+rVV10": 0.02}}, {"quantity": "saddle's energy from the gas", "definition": "The energy of the saddle less that of the reactants apart. It's negative where the saddle lies below the gas's level.", "eV": {"r²SCAN+rVV10": 0.74, "HSE06-D3(BJ)": 0.73, "rev-vdW-DF2": 0.76, "RPBE": 1.93}, "agreement": "The slab's 3 methods with dispersion agree on the sign, and span 0.03 eV, or 4% of r²SCAN+rVV10's value. RPBE, without dispersion, has the same sign as r²SCAN+rVV10."}, {"quantity": "reverse barrier", "definition": "The energy of the saddle less that of the path's end.", "eV": {"r²SCAN+rVV10": 1.52, "HSE06-D3(BJ)": 1.55, "rev-vdW-DF2": 1.46, "RPBE": 1.42}, "agreement": "The slab's 3 methods with dispersion span 0.09 eV, or 6% of r²SCAN+rVV10's value.", "zero_point_term_to_add_eV": {"r²SCAN+rVV10": -0.02}}, {"quantity": "largest rise", "definition": "Each method's own largest rise from one state to a later one, between the reactants and the products, among the states that it calculated. In r²SCAN+rVV10 it's from the path's end to the products apart.", "eV": {"r²SCAN+rVV10": 1.46, "HSE06-D3(BJ)": 1.49, "rev-vdW-DF2": 1.27, "RPBE": 1.93}, "agreement": "The slab's 3 methods with dispersion span 0.22 eV, or 15% of r²SCAN+rVV10's value."}, {"quantity": "adsorption energy", "definition": "The energy of the adsorbed complex less that of the reactants apart. It's negative where the gas binds, before it reacts. Only places near the reacting sites were searched.", "eV": {"r²SCAN+rVV10": -0.51, "HSE06-D3(BJ)": -0.49, "rev-vdW-DF2": -0.5, "RPBE": 0.15}, "agreement": "The slab's 3 methods with dispersion agree on the sign, and span 0.02 eV, or 4% of r²SCAN+rVV10's value. RPBE, without dispersion, has the opposite sign to r²SCAN+rVV10."}, {"quantity": "reaction energy", "definition": "The energy of the products apart less that of the reactants apart. It's negative where the step releases energy. The surface after was relaxed from this path's end, and may not be in its lowest form.", "eV": {"r²SCAN+rVV10": 0.69, "HSE06-D3(BJ)": 0.67, "rev-vdW-DF2": 0.5, "RPBE": 0.81}, "agreement": "The slab's 3 methods with dispersion agree on the sign, and span 0.19 eV, or 28% of r²SCAN+rVV10's value. RPBE, without dispersion, has the same sign as r²SCAN+rVV10."}, {"quantity": "reaction energy before anything leaves", "definition": "The energy of the path's end less that of the reactants apart.", "eV": {"r²SCAN+rVV10": -0.78, "HSE06-D3(BJ)": -0.82, "rev-vdW-DF2": -0.7, "RPBE": 0.52}, "agreement": "The slab's 3 methods with dispersion agree on the sign, and span 0.12 eV, or 15% of r²SCAN+rVV10's value. RPBE, without dispersion, has the opposite sign to r²SCAN+rVV10."}, {"quantity": "desorption energy of what leaves", "definition": "The energy of the products apart less that of the path's end. It includes the surface's relaxation afterwards, and no barrier to it was searched for.", "eV": {"r²SCAN+rVV10": 1.46, "HSE06-D3(BJ)": 1.49, "rev-vdW-DF2": 1.21, "RPBE": 0.29}, "agreement": "The slab's 3 methods with dispersion agree on the sign, and span 0.28 eV, or 19% of r²SCAN+rVV10's value. RPBE, without dispersion, has the same sign as r²SCAN+rVV10."}, {"quantity": "reaction energy once the surface has settled", "definition": "The same equation's energy, with the surface after in the lowest form that a separate search found for the ligand on that atom. It was relaxed by DFT, at a cutoff of 570 eV throughout, and no path to it was calculated. This record's doubts don't cover that form.", "eV": {"r²SCAN+rVV10": -1.14, "rev-vdW-DF2": -1.21, "RPBE": -0.97, "HSE06-D3(BJ)": -1.21, "ωB97M-V": -1.21}, "agreement": "The slab's 4 methods with dispersion agree on the sign, and span 0.07 eV, or 6% of r²SCAN+rVV10's value. RPBE, without dispersion, has the same sign as r²SCAN+rVV10."}], "notes": ["No rate is given, since the barrier or the vibrations that were calculated don't support one."], "states": {"about": "All of these are r²SCAN+rVV10's, unless a key names another method. An atom's number is its place in the cell, and a bonded neighbour is any atom within about 1.3 times the sum of the covalent radii, which at a saddle can be a mere contact. Energies count from the surface before the step, with any arriving gas far away. An imaginary wavenumber is from DFT's curvature along a direction that the optimiser's model gave, so its size is a lower limit. Stiff vibrations are the harmonic ones above 1300 cm⁻¹, of the atoms around the reacting bonds alone. A slab's gap and edges are those of the whole thin slab at its k-points, surface states and underside included, so they aren't the material's own. Where a molecule has no bound empty level, its LUMO is a state of its box. The dipole is the whole cell's, and is positive where its positive end is on top.", "in_order": [{"state": "the surface before the step", "is": "a minimum", "lengths_Å": {"F156–Sn144": 1.9}, "bonded_neighbours_Å": {"Sn139": "F151 1.90, O109 2.09, O123 2.09, O131 2.09, O127 2.09, O121 2.09", "Sn144": "F156 1.90, O111 2.09, O131 2.09, O132 2.09, O121 2.09, O122 2.09", "F156": "Sn144 1.90"}, "bader_charges_e": {"Sn139": 2.65, "Sn144": 2.65, "F156": -0.7}, "gap_eV": {"r²SCAN+rVV10": 2.17, "HSE06-D3(BJ)": 3.29}, "band_edges_from_the_vacuum_eV": {"r²SCAN+rVV10": {"highest_filled": -9.93, "lowest_empty": -7.76}, "HSE06-D3(BJ)": {"highest_filled": -10.93, "lowest_empty": -7.64}}, "dipole_e_Å": -0.01}, {"state": "the arriving gas", "is": "a molecule of SiC₄H₁₂", "lengths_Å": {"Si157–C162": 1.87}, "stiff_vibrations_per_cm": [1454, 1455, 3019, 3096, 3097], "bonded_neighbours_Å": {"Si157": "C166 1.87, C170 1.87, C158 1.87, C162 1.87", "C162": "H164 1.09, H163 1.09, H165 1.09, Si157 1.87"}, "bader_charges_e": {"Si157": 2.94, "C162": -0.72}, "homo_lumo_gap_eV": {"r²SCAN+rVV10": 7.08, "HSE06-D3(BJ)": 7.36}}, {"state": "the adsorbed complex", "is": "a minimum off the path, the lowest that was found with the gas whole, which may lie at another site", "energy_eV": -0.51, "lengths_Å": {"Si157–C162": 1.88, "H168–Sn136": 3.35, "H164–Sn138": 3.35}, "stiff_vibrations_per_cm": [1439, 1450, 3009, 3086, 3100], "bonded_neighbours_Å": {"Sn136": "O125 2.02, O131 2.02, O116 2.03, O120 2.04, F149 2.07, F146 2.09", "Sn138": "O126 2.02, O132 2.02, O115 2.03, O120 2.04, F149 2.07, F150 2.09", "Si157": "C170 1.87, C158 1.88, C162 1.88, C166 1.88", "C162": "H163 1.09, H165 1.09, H164 1.09, Si157 1.88", "H164": "C162 1.09", "H168": "C166 1.09"}, "bader_charges_e": {"Sn136": 2.67, "Sn138": 2.67, "Si157": 2.93, "C162": -0.72, "H164": 0.01, "H168": 0.01, "sum over the atoms from the gas": 0.15}, "gap_eV": {"r²SCAN+rVV10": 0.29, "HSE06-D3(BJ)": 0.56}, "dipole_e_Å": 0.44}, {"state": "the path's start", "is": "a minimum", "energy_eV": 0.06, "lengths_Å": {"C162–Sn139": 2.28, "Si157–F156": 3.8, "Si157–C162": 2.03, "F156–Sn144": 1.93}, "other_bonds_since_the_reactants": "Sn134–F151 formed, and Sn139–F151 parted"}, {"state": "the saddle", "is": "a saddle", "energy_eV": 0.74, "lengths_Å": {"C162–Sn139": 2.17, "Si157–F156": 2.32, "Si157–C162": 2.59, "F156–Sn144": 1.99}, "angles_deg": {"Si157–C162–Sn139": 139, "C162–Si157–F156": 70, "Sn144–F156–Si157": 160}, "imaginary_wavenumber_per_cm": 113, "stiff_vibrations_per_cm": [1405, 1431, 2989, 3109, 3180], "bonded_neighbours_Å": {"Sn139": "O127 2.07, O109 2.09, O123 2.12, O121 2.13, O131 2.13, C162 2.17", "Sn144": "F156 1.99, O122 2.04, O111 2.05, O131 2.05, O132 2.07, O121 2.08", "F156": "Sn144 1.99", "Si157": "C166 1.84, C158 1.84, C170 1.85", "C162": "H163 1.09, H165 1.09, H164 1.10, Sn139 2.17"}, "bader_charges_e": {"Sn139": 2.4, "Sn144": 2.66, "F156": -0.78, "Si157": 2.84, "C162": -0.45}, "gap_eV": {"r²SCAN+rVV10": 1.95, "HSE06-D3(BJ)": 2.72}, "dipole_e_Å": 1.58, "other_bonds_since_the_reactants": "Sn134–F151 formed, and Sn139–F151 parted"}, {"state": "the path's end", "is": "a minimum", "energy_eV": -0.78, "lengths_Å": {"C162–Sn139": 2.13, "Si157–F156": 1.72, "Si157–C162": 4.08, "F156–Sn144": 2.18}, "stiff_vibrations_per_cm": [1428, 1438, 3063, 3181, 3185], "bonded_neighbours_Å": {"Sn139": "O127 2.09, O109 2.12, O123 2.14, O121 2.17, O131 2.17, C162 2.13", "Sn144": "O122 2.02, O131 2.02, O111 2.03, O121 2.05, O132 2.06, F156 2.18", "F156": "Si157 1.72, Sn144 2.18", "Si157": "F156 1.72, C158 1.84, C166 1.84, C170 1.85", "C162": "H164 1.09, H163 1.09, H165 1.09, Sn139 2.13"}, "bader_charges_e": {"Sn139": 2.31, "Sn144": 2.64, "F156": -0.87, "Si157": 3.02, "C162": -0.38}, "gap_eV": {"r²SCAN+rVV10": 1.67, "HSE06-D3(BJ)": 2.41}, "dipole_e_Å": 1.21, "other_bonds_since_the_reactants": "Sn134–F151 formed, and Sn139–F151 parted"}, {"state": "the surface after the step", "is": "a minimum", "lengths_Å": {"C162–Sn139": 2.14}, "stiff_vibrations_per_cm": [1430, 1439, 3056, 3171, 3178], "bonded_neighbours_Å": {"Sn139": "O127 2.09, O123 2.13, O109 2.15, O121 2.18, O131 2.19, C162 2.14", "Sn144": "O111 1.97, O122 2.01, O131 2.01, O121 2.04, O132 2.05", "C162": "H163 1.09, H164 1.09, H165 1.09, Sn139 2.14"}, "bader_charges_e": {"Sn139": 2.29, "Sn144": 2.55, "C162": -0.39}, "gap_eV": {"r²SCAN+rVV10": 1.67, "HSE06-D3(BJ)": 2.41}, "band_edges_from_the_vacuum_eV": {"r²SCAN+rVV10": {"highest_filled": -8.8, "lowest_empty": -7.12}, "HSE06-D3(BJ)": {"highest_filled": -9.4, "lowest_empty": -6.99}}, "dipole_e_Å": 0.45, "other_bonds_since_the_reactants": "Sn134–F151 formed, and Sn139–F151 parted"}, {"state": "the leaving gas", "is": "a molecule of SiC₃H₉F", "lengths_Å": {"Si157–F156": 1.61}, "bonded_neighbours_Å": {"F156": "Si157 1.61", "Si157": "F156 1.61, C170 1.86, C166 1.86, C158 1.86"}, "bader_charges_e": {"F156": -0.88, "Si157": 3.06}, "homo_lumo_gap_eV": {"r²SCAN+rVV10": 7.31, "HSE06-D3(BJ)": 7.63}}]}, "structures": {"about": "Positions in Å of the reacting groups and the atoms that hold them, with the vacuum along +z. The minima and saddles are r²SCAN+rVV10's. The slab is periodic in its plane, so two bonded atoms may be printed a cell apart.", "the path's start": "O109 7.19 0.90 16.04; O111 9.76 2.77 16.04; O121 9.23 0.74 18.07; O122 11.78 2.59 17.97; O123 6.64 -1.11 18.05; O127 5.11 1.06 17.89; O131 7.69 2.94 18.03; O132 10.32 4.79 18.07; Sn139 7.15 0.92 18.11; Sn144 9.75 2.79 18.11; F156 9.66 2.71 20.04; Si157 6.89 1.47 22.34; C158 8.45 0.82 23.11; H159 8.45 1.03 24.18; H160 8.56 -0.26 22.98; H161 9.33 1.31 22.68; C162 7.11 0.97 20.38; H163 7.18 -0.10 20.51; H164 6.10 1.41 20.27; H165 8.03 1.57 20.37; C166 6.79 3.31 22.32; H167 5.90 3.65 21.78; H168 6.73 3.69 23.35; H169 7.67 3.75 21.86; C170 5.35 0.61 22.89; H171 5.40 -0.47 22.74; H172 5.18 0.80 23.95; H173 4.49 0.98 22.32", "the saddle": "O109 7.19 0.90 16.06; O111 9.77 2.77 16.02; O121 9.26 0.76 18.03; O122 11.77 2.59 18.00; O123 6.63 -1.12 18.06; O127 5.09 1.05 17.88; O131 7.70 2.98 17.97; O132 10.31 4.78 18.08; Sn139 7.14 0.93 18.15; Sn144 9.74 2.78 18.06; F156 9.57 2.69 20.04; Si157 8.67 2.25 22.13; C158 10.35 1.51 22.32; H159 10.50 1.25 23.37; H160 10.44 0.58 21.74; H161 11.12 2.19 21.98; C162 7.25 1.08 20.32; H163 6.47 0.51 20.80; H164 7.10 2.15 20.46; H165 8.25 0.68 20.52; C166 8.42 4.08 22.10; H167 7.52 4.35 21.54; H168 8.26 4.41 23.13; H169 9.27 4.60 21.66; C170 7.44 1.44 23.26; H171 7.48 0.35 23.22; H172 7.72 1.74 24.28; H173 6.42 1.77 23.08", "the path's end": "O109 7.21 0.91 16.10; O111 9.77 2.78 16.01; O121 9.28 0.79 18.10; O122 11.76 2.59 18.01; O123 6.61 -1.15 18.02; O127 5.07 1.04 17.85; O131 7.74 2.99 18.08; O132 10.31 4.77 18.12; Sn139 7.12 0.92 18.22; Sn144 9.75 2.79 18.03; F156 9.76 2.78 20.21; Si157 10.18 3.15 21.84; C158 11.82 2.37 22.09; H159 12.07 2.38 23.15; H160 11.80 1.32 21.78; H161 12.62 2.87 21.54; C162 7.12 0.90 20.35; H163 6.29 0.28 20.67; H164 6.97 1.93 20.68; H165 8.08 0.50 20.68; C166 10.03 4.98 21.96; H167 9.02 5.30 21.69; H168 10.19 5.29 23.00; H169 10.75 5.50 21.34; C170 8.89 2.33 22.88; H171 8.89 1.24 22.79; H172 9.12 2.57 23.92; H173 7.88 2.69 22.68"}, "notes_on_the_results": {"doubts": ["The path's start lies 0.58 eV above the adsorbed complex. No path up to it was converged, so a higher saddle may lie there.", "Another proposed path, which might be lower, came to nothing in DFT. It reacted in another way first.", "The highest saddle lies 1.0 eV above the top of the potential's best path. Either the potential is that far off here, or DFT has lost a lower route.", "At the path's start F151 has already moved 3.0 Å, and bonded to a new metal atom. That move's saddle wasn't sought, and may be the higher one.", "This path leaves the surface 1.83 eV above its lowest form, so its reaction energy, and any rise to its products, overstate what the exchange has to cost."]}, "run_times": ["search for a molecule's low forms with the learned potential OrbMol-v2, 2 runs (14 to 17 atoms): 22 to 34 s each on 8 vCPUs (AMD EPYC).", "search for the step's paths with the learned potential PET-MAD and D3(BJ) (173 atoms): 12,830 s on 16 vCPUs (AMD EPYC).", "r²SCAN+rVV10 relaxation, with the learned potential PET-MAD choosing the steps, 10 runs (156 to 173 atoms): 60 to 862 s each on 16 vCPUs (AMD EPYC, AMD EPYC 9755, Intel Xeon, Intel Xeon 6975P-C, Intel Xeon Platinum 8488C).", "r²SCAN+rVV10 single point, with a search for lower electronic states, 13 runs (156 to 173 atoms): 100 to 476 s each on 16 vCPUs (AMD EPYC, Intel Xeon, Intel Xeon 6975P-C, Intel Xeon Platinum 8259CL).", "r²SCAN+rVV10 relaxation of a molecule in the DFT code, with the learned potential PET-MAD choosing the steps, 3 runs (14 to 17 atoms): 24 to 71 s each on 8 vCPUs (AMD EPYC, Intel Xeon).", "r²SCAN+rVV10 single point of a molecule in the DFT code, with a search for lower electronic states, 5 runs (14 to 17 atoms): 28 to 65 s each on 8 vCPUs (AMD EPYC, Intel Xeon).", "r²SCAN+rVV10 search for saddles and their ends in the DFT code, with the learned potential PET-MAD choosing the steps (173 atoms): 9,752 s on 16 vCPUs (Intel Xeon 6975P-C).", "rev-vdW-DF2 single point of a molecule in the DFT code, with a search for lower electronic states, 4 runs (14 to 17 atoms): 20 to 74 s each on 8 vCPUs (AMD EPYC, Intel Xeon).", "RPBE single point of a molecule in the DFT code, with a search for lower electronic states, 4 runs (14 to 17 atoms): 11 to 50 s each on 8 vCPUs (AMD EPYC, Intel Xeon).", "HSE06-D3(BJ) single point of a molecule in the DFT code, with a search for lower electronic states, 3 runs (14 to 17 atoms): 30 to 102 s each on 8 vCPUs (AMD EPYC, Intel Xeon).", "rev-vdW-DF2 single point, with a search for lower electronic states, 3 runs (156 to 159 atoms): 50 to 101 s each on 16 vCPUs (AMD EPYC, Intel Xeon).", "RPBE single point, with a search for lower electronic states, 3 runs (156 to 159 atoms): 72 to 140 s each on 16 vCPUs (AMD EPYC, Intel Xeon).", "HSE06-D3(BJ) single point, with a search for lower electronic states (156 atoms): 17 s on one H100.", "rev-vdW-DF2 single points on 4 structures in the DFT code, with a search for lower electronic states (173 atoms): 391 s on 16 vCPUs (AMD EPYC).", "RPBE single points on 4 structures in the DFT code, with a search for lower electronic states (173 atoms): 249 s on 16 vCPUs (AMD EPYC).", "HSE06-D3(BJ) single points on 4 structures in the DFT code, with a search for lower electronic states (173 atoms): 97 s on one H100.", "r²SCAN+rVV10 force constants by finite differences in the DFT code, 5 runs (156 to 173 atoms): 830 to 3,806 s each on 16 vCPUs (AMD EPYC, Intel Xeon).", "r²SCAN+rVV10 force constants by finite differences in the DFT code, 2 runs (14 to 17 atoms): 339 to 387 s each on 8 vCPUs (Intel Xeon).", "search for bound states with the learned potential PET-MAD and D3(BJ) (173 atoms): 470 s on 16 vCPUs (AMD EPYC).", "HSE06-D3(BJ) single point, with a search for lower electronic states, 2 runs (156 to 159 atoms): 15 to 18 s each on one H200.", "ωB97M-V single point, with a search for lower electronic states, 2 runs (156 to 159 atoms): 35 to 46 s each on one H200.", "search for low forms with the learned potential PET-MAD and D3(BJ) (159 atoms): 804 s on 16 vCPUs (Intel Xeon).", "r²SCAN+rVV10 relaxation of a molecule in the DFT code, with the learned potential OrbMol-v2 choosing the steps, 2 runs (14 to 17 atoms): 19 to 21 s each on 16 vCPUs (AMD EPYC).", "HSE06-D3(BJ) single point of a molecule in the DFT code, with a search for lower electronic states (17 atoms): 10 s on one H200.", "ωB97M-V single point of a molecule in the DFT code, with a search for lower electronic states, 2 runs (14 to 17 atoms): 18 s each on one H200.", "a run of the DFT code that needed more memory (14 atoms): 55 s on 8 vCPUs (AMD EPYC)."]}